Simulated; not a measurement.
{"formula": "CaMg11Zn", "space_group": "C2/m", "property": "relaxed structure and formation energy", "method": {"name": "r²SCAN", "program": "dft", "known_error": "On alloys and other crystals with few anions or none in our tests, it missed measured formation enthalpies by 0.05 eV per atom and volumes by 1.5% on average. Its competing phases and elements may have used any of our builds. Put on one zero, their energies agreed within 0.13 meV per atom in nine of ten, but about one magnetic run in fifty ended in another state."}, "notes": ["A learned potential took the relaxation's first steps, and DFT finished it. No distortion of lower symmetry was looked for, except any that an order of spins or orbitals brings, so the crystal may be unstable against one.", "The hull is built from a list of measured and predicted phases of these elements, in the same method. Most of those were relaxed by a learned potential and then loosely by DFT, which in a few left the potential's cell as it was.", "The states at the Fermi level are averaged over about 0.1 eV.", "A label such as Mg1 counts that element's sites, in the structure's order.", "The formation energy is relative to fcc Ca, hcp Mg and hcp Zn.", "Our list of phases has no other structure of this formula, so none was compared."], "values": {"formation_energy_eV_per_atom": -0.038, "energy_above_hull_meV_per_atom": 16, "cohesive_energy_eV_per_atom": 1.76, "band_gap_eV": 0.0, "states_at_fermi_level_per_eV_per_atom": 0.36, "unenhanced_sommerfeld_coefficient_mJ_per_K2_per_mol_of_atoms": 0.86, "density_g_per_cm3": 2.05, "volume_Å3_per_atom": 23.24, "magnetic_order": "none", "dimensions_of_bonding": 3, "is_polar": false, "nearest_neighbours_Å": {"Mg–Zn": 2.86, "Mg–Mg": 2.89, "Ca–Mg": 3.6}, "neighbours": {"Ca": "18 Mg at 3.60 to 3.90 Å and 2 Zn at 3.92 Å", "Mg1": "2 Zn at 2.89 Å, 8 Mg (4 at 2.97 and 4 at 3.06 Å) and 2 Ca at 3.85 Å [icosahedron]", "Mg2": "10 Mg at 2.89 to 3.18 Å and 2 Ca at 3.90 Å [icosahedron]", "Mg3": "1 Zn at 2.86 Å, 9 Mg at 2.97 to 3.36 Å and 2 Ca at 3.62 and 3.64 Å [distorted icosahedron]", "Mg4": "12 Mg at 3.03 to 3.64 Å, 1 Zn at 3.10 Å and 1 Ca at 3.60 Å", "Zn": "10 Mg (4 at 2.86, 2 at 2.89 and 4 at 3.10 Å)"}, "lowest_mixture_of_other_formulas": [{"formula": "Mg", "share_of_atoms": 0.692}, {"formula": "CaMg2Zn", "space_group": "Cmcm", "share_of_atoms": 0.308, "formation_energy_eV_per_atom": -0.175, "structure_is_from": "OQMD"}], "energy_above_that_mixture_meV_per_atom": 16}, "structure": {"cell": {"a": 5.775, "b": 14.512, "c": 7.695, "beta": 110.42}, "sites": [["Ca", "2a", 0, 0, 0], ["Mg", "2c", 0, 0, 0.5], ["Mg", "4e", 0.25, 0.25, 0], ["Mg", "8j", 0.0999, 0.3949, 0.2204], ["Mg", "8j", 0.1762, 0.1736, 0.3568], ["Zn", "2d", 0, 0.5, 0.5]], "relaxed_in": "r²SCAN", "before_relaxation": {"source": "a calculated one from the Alexandria database", "space_group": "C2/m", "cell": {"a": 5.868, "b": 14.448, "c": 7.749, "beta": 111.09}, "sites": [["Ca", "2a", 0, 0, 0], ["Mg", "2c", 0, 0, 0.5], ["Mg", "4e", 0.25, 0.25, 0], ["Mg", "8j", 0.1012, 0.3946, 0.221], ["Mg", "8j", 0.1792, 0.1735, 0.3571], ["Zn", "2d", 0, 0.5, 0.5]]}}, "notes_on_the_results": {"notes": ["The relaxed crystal is itself among the listed phases, one from Alexandria.", "No moments survive from a start with parallel spins."]}, "run_times": {"relaxation_and_ground_state": ["The learned potential PET-MAD, first guess at the structure, which DFT may not use (13 atoms): 12 s on 4 vCPUs (AMD EPYC).", "r²SCAN single point, 2 runs (13 atoms): 12 s (120 k-points, light settings) and 21 s (36 k-points, spin-polarised) on 4 vCPUs (AMD EPYC).", "r²SCAN single point, 2 runs (13 atoms): 10 s (120 k-points, spin-polarised, light settings) and 13 s (375 k-points) on 16 vCPUs (AMD EPYC).", "r²SCAN relaxation, 2 runs (13 atoms, 4 steps): 14 s (160 k-points) and 20 s (375 k-points) on 16 vCPUs (AMD EPYC).", "r²SCAN single point with band energies (13 atoms, 192 k-points, bands at 243 k-points): 15 s on 16 vCPUs (AMD EPYC).", "Together these used 22 vCPU-minutes."]}}